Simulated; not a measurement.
{"series": "dissociative adsorption, as the site's atoms change (reaction: SiH₃CH₃(g) → SiH₃* + CH₃*; crystal: Si; face: (001)-2×1; cover of the other sites: H; site: the two atoms of one dimer)", "what_changes": "the site's atoms", "about": "These values are gathered from the members' own records, and the series may have further members that aren't given here. A pair of members is compared in the methods that have both. The methods disagree on it if two put it in opposite orders, each by more than any stated margin, and it's otherwise too close to tell if one is within that margin. Signs are counted likewise. A percentage is null where the mean size is within the margin. Agreement between methods doesn't show that they're right.", "quantities": [{"quantity": "the barrier from the lowest earlier minimum on the surface to the saddle, in eV", "methods_and_checks": ["Plane-wave PAW DFT on slabs in the DFT code, with no zero-point terms. A learned potential proposed the structures, r²SCAN+rVV10 converged them, and any other method is a single point on those. This sort of step missed our check against measurements. Against 3 measured activation energies of hydrides' and HCl's sticking on Si(001) and Ge(001), with zero-point terms added and the lowest of our mechanisms for each, r²SCAN+rVV10 was off by 0.33 eV on average (98% of their mean size), and too low in each. On the same structures the error was 0.26 eV (77%) in HSE06-D3(BJ), 0.21 eV (62%) in rev-vdW-DF2, 0.19 eV (57%) in RPBE. An apparent activation energy of sticking is only a rough measure of the saddle's energy from the gas. RPBE has no dispersion term, so can put a state that dispersion binds, as it does a large adsorbed molecule, far too high. The methods' agreement is therefore also counted without it. A value “on a cluster” is a hybrid's on the slab, corrected to the named method on a cluster that is cut from it, and so isn't independent of that hybrid's."], "members": [{"member": "at the two atoms of one dimer (bare Ge and bare Ge)", "r²SCAN+rVV10": 1.49, "CCSD(T) on a cluster": 1.54, "HSE06-D3(BJ)": 1.5, "rev-vdW-DF2": 1.46, "RPBE": 1.51, "ωB97M-V": 1.54}, {"member": "at the two atoms of one dimer (bare Si and bare Ge)", "r²SCAN+rVV10": 1.37, "CCSD(T) on a cluster": 1.46, "HSE06-D3(BJ)": 1.35, "rev-vdW-DF2": 1.36, "RPBE": 1.41, "ωB97M-V": 1.43}, {"member": "at the two atoms of one dimer (bare Si and bare Si)", "r²SCAN+rVV10": 1.27, "CCSD(T) on a cluster": 1.47, "HSE06-D3(BJ)": 1.32, "rev-vdW-DF2": 1.28, "RPBE": 1.22, "ωB97M-V on a cluster": 1.41}], "agreement": {"margin": 0.03, "all methods but CCSD(T) on a cluster and RPBE and ωB97M-V on a cluster": {"on_each_member's_sign": {"agree": 3, "disagree": 0}, "on_each_pair's_order": {"agree": 2, "disagree": 0, "too_close_to_tell": 1}}, "all methods": {"on_each_member's_sign": {"agree": 3, "disagree": 0}, "on_each_pair's_order": {"agree": 2, "disagree": 0, "too_close_to_tell": 1}}, "HSE06-D3(BJ) against r²SCAN+rVV10": {"on_each_member's_sign": {"agree": 3, "disagree": 0}, "on_each_pair's_order": {"agree": 2, "disagree": 0, "too_close_to_tell": 1}, "mean_difference": 0.0133, "mean_absolute_difference_as_percent_of_the_mean_size": 1.9, "mean_absolute_difference_in_changes_between_members_as_percent_of_their_mean_size": 31.8}, "rev-vdW-DF2 against r²SCAN+rVV10": {"on_each_member's_sign": {"agree": 3, "disagree": 0}, "on_each_pair's_order": {"agree": 3, "disagree": 0}, "mean_difference": -0.01, "mean_absolute_difference_as_percent_of_the_mean_size": 1.2, "mean_absolute_difference_in_changes_between_members_as_percent_of_their_mean_size": 18.2}, "ωB97M-V against r²SCAN+rVV10": {"on_each_member's_sign": {"agree": 2, "disagree": 0}, "on_each_pair's_order": {"agree": 1, "disagree": 0}, "mean_difference": 0.055, "mean_absolute_difference_as_percent_of_the_mean_size": 3.8, "mean_absolute_difference_in_changes_between_members_as_percent_of_their_mean_size": 8.3}, "CCSD(T) on a cluster against r²SCAN+rVV10": {"on_each_member's_sign": {"agree": 3, "disagree": 0}, "on_each_pair's_order": {"agree": 2, "disagree": 0, "too_close_to_tell": 1}, "mean_difference": 0.113, "mean_absolute_difference_as_percent_of_the_mean_size": 8.2, "mean_absolute_difference_in_changes_between_members_as_percent_of_their_mean_size": 68.2}, "RPBE against r²SCAN+rVV10": {"on_each_member's_sign": {"agree": 3, "disagree": 0}, "on_each_pair's_order": {"agree": 3, "disagree": 0}, "mean_difference": 0.00333, "mean_absolute_difference_as_percent_of_the_mean_size": 2.7, "mean_absolute_difference_in_changes_between_members_as_percent_of_their_mean_size": 40.9}}}, {"quantity": "the largest rise on the whole way from the reactants to the products, any desorption included, in eV", "methods_and_checks": ["Plane-wave PAW DFT on slabs in the DFT code, with no zero-point terms. A learned potential proposed the structures, r²SCAN+rVV10 converged them, and any other method is a single point on those. This sort of step missed our check against measurements. Against 3 measured activation energies of hydrides' and HCl's sticking on Si(001) and Ge(001), with zero-point terms added and the lowest of our mechanisms for each, r²SCAN+rVV10 was off by 0.33 eV on average (98% of their mean size), and too low in each. On the same structures the error was 0.26 eV (77%) in HSE06-D3(BJ), 0.21 eV (62%) in rev-vdW-DF2, 0.19 eV (57%) in RPBE. An apparent activation energy of sticking is only a rough measure of the saddle's energy from the gas. RPBE has no dispersion term, so can put a state that dispersion binds, as it does a large adsorbed molecule, far too high. The methods' agreement is therefore also counted without it. A value “on a cluster” is a hybrid's on the slab, corrected to the named method on a cluster that is cut from it, and so isn't independent of that hybrid's."], "members": [{"member": "at the two atoms of one dimer (bare Ge and bare Ge)", "r²SCAN+rVV10": 1.49, "CCSD(T) on a cluster": 1.54, "HSE06-D3(BJ)": 1.5, "rev-vdW-DF2": 1.46, "RPBE": 1.7, "ωB97M-V": 1.54}, {"member": "at the two atoms of one dimer (bare Si and bare Ge)", "r²SCAN+rVV10": 1.37, "CCSD(T) on a cluster": 1.46, "HSE06-D3(BJ)": 1.35, "rev-vdW-DF2": 1.36, "RPBE": 1.54, "ωB97M-V": 1.43}, {"member": "at the two atoms of one dimer (bare Si and bare Si)", "r²SCAN+rVV10": 1.27, "CCSD(T) on a cluster": 1.47, "HSE06-D3(BJ)": 1.32, "rev-vdW-DF2": 1.28, "RPBE": 1.41, "ωB97M-V on a cluster": 1.41}], "agreement": {"margin": 0.03, "all methods but CCSD(T) on a cluster and RPBE and ωB97M-V on a cluster": {"on_each_member's_sign": {"agree": 3, "disagree": 0}, "on_each_pair's_order": {"agree": 2, "disagree": 0, "too_close_to_tell": 1}}, "all methods": {"on_each_member's_sign": {"agree": 3, "disagree": 0}, "on_each_pair's_order": {"agree": 2, "disagree": 0, "too_close_to_tell": 1}}, "HSE06-D3(BJ) against r²SCAN+rVV10": {"on_each_member's_sign": {"agree": 3, "disagree": 0}, "on_each_pair's_order": {"agree": 2, "disagree": 0, "too_close_to_tell": 1}, "mean_difference": 0.0133, "mean_absolute_difference_as_percent_of_the_mean_size": 1.9, "mean_absolute_difference_in_changes_between_members_as_percent_of_their_mean_size": 31.8}, "rev-vdW-DF2 against r²SCAN+rVV10": {"on_each_member's_sign": {"agree": 3, "disagree": 0}, "on_each_pair's_order": {"agree": 3, "disagree": 0}, "mean_difference": -0.01, "mean_absolute_difference_as_percent_of_the_mean_size": 1.2, "mean_absolute_difference_in_changes_between_members_as_percent_of_their_mean_size": 18.2}, "ωB97M-V against r²SCAN+rVV10": {"on_each_member's_sign": {"agree": 2, "disagree": 0}, "on_each_pair's_order": {"agree": 1, "disagree": 0}, "mean_difference": 0.055, "mean_absolute_difference_as_percent_of_the_mean_size": 3.8, "mean_absolute_difference_in_changes_between_members_as_percent_of_their_mean_size": 8.3}, "CCSD(T) on a cluster against r²SCAN+rVV10": {"on_each_member's_sign": {"agree": 3, "disagree": 0}, "on_each_pair's_order": {"agree": 2, "disagree": 0, "too_close_to_tell": 1}, "mean_difference": 0.113, "mean_absolute_difference_as_percent_of_the_mean_size": 8.2, "mean_absolute_difference_in_changes_between_members_as_percent_of_their_mean_size": 68.2}, "RPBE against r²SCAN+rVV10": {"on_each_member's_sign": {"agree": 3, "disagree": 0}, "on_each_pair's_order": {"agree": 3, "disagree": 0}, "mean_difference": 0.173, "mean_absolute_difference_as_percent_of_the_mean_size": 12.6, "mean_absolute_difference_in_changes_between_members_as_percent_of_their_mean_size": 31.8}}}, {"quantity": "the saddle's energy from the gas, in eV", "methods_and_checks": ["Plane-wave PAW DFT on slabs in the DFT code, with no zero-point terms. A learned potential proposed the structures, r²SCAN+rVV10 converged them, and any other method is a single point on those. This sort of step missed our check against measurements. Against 3 measured activation energies of hydrides' and HCl's sticking on Si(001) and Ge(001), with zero-point terms added and the lowest of our mechanisms for each, r²SCAN+rVV10 was off by 0.33 eV on average (98% of their mean size), and too low in each. On the same structures the error was 0.26 eV (77%) in HSE06-D3(BJ), 0.21 eV (62%) in rev-vdW-DF2, 0.19 eV (57%) in RPBE. An apparent activation energy of sticking is only a rough measure of the saddle's energy from the gas. RPBE has no dispersion term, so can put a state that dispersion binds, as it does a large adsorbed molecule, far too high. The methods' agreement is therefore also counted without it. A value “on a cluster” is a hybrid's on the slab, corrected to the named method on a cluster that is cut from it, and so isn't independent of that hybrid's."], "members": [{"member": "at the two atoms of one dimer (bare Ge and bare Ge)", "r²SCAN+rVV10": 1.01, "CCSD(T) on a cluster": 1.04, "HSE06-D3(BJ)": 0.9, "rev-vdW-DF2": 1.01, "RPBE": 1.7, "ωB97M-V": 0.97}, {"member": "at the two atoms of one dimer (bare Si and bare Ge)", "r²SCAN+rVV10": 0.82, "CCSD(T) on a cluster": 0.91, "HSE06-D3(BJ)": 0.69, "rev-vdW-DF2": 0.84, "RPBE": 1.54, "ωB97M-V": 0.8}, {"member": "at the two atoms of one dimer (bare Si and bare Si)", "r²SCAN+rVV10": 0.79, "CCSD(T) on a cluster": 1.02, "HSE06-D3(BJ)": 0.71, "rev-vdW-DF2": 0.82, "RPBE": 1.41, "ωB97M-V on a cluster": 0.85}], "agreement": {"margin": 0.03, "all methods but CCSD(T) on a cluster and RPBE and ωB97M-V on a cluster": {"on_each_member's_sign": {"agree": 3, "disagree": 0}, "on_each_pair's_order": {"agree": 2, "disagree": 0, "too_close_to_tell": 1}}, "all methods": {"on_each_member's_sign": {"agree": 3, "disagree": 0}, "on_each_pair's_order": {"agree": 1, "disagree": 1, "too_close_to_tell": 1}}, "HSE06-D3(BJ) against r²SCAN+rVV10": {"on_each_member's_sign": {"agree": 3, "disagree": 0}, "on_each_pair's_order": {"agree": 2, "disagree": 0, "too_close_to_tell": 1}, "mean_difference": -0.107, "mean_absolute_difference_as_percent_of_the_mean_size": 12.2, "mean_absolute_difference_in_changes_between_members_as_percent_of_their_mean_size": 22.7}, "rev-vdW-DF2 against r²SCAN+rVV10": {"on_each_member's_sign": {"agree": 3, "disagree": 0}, "on_each_pair's_order": {"agree": 2, "disagree": 0, "too_close_to_tell": 1}, "mean_difference": 0.0167, "mean_absolute_difference_as_percent_of_the_mean_size": 1.9, "mean_absolute_difference_in_changes_between_members_as_percent_of_their_mean_size": 13.6}, "ωB97M-V against r²SCAN+rVV10": {"on_each_member's_sign": {"agree": 2, "disagree": 0}, "on_each_pair's_order": {"agree": 1, "disagree": 0}, "mean_difference": -0.03, "mean_absolute_difference_as_percent_of_the_mean_size": 3.3, "mean_absolute_difference_in_changes_between_members_as_percent_of_their_mean_size": 10.5}, "CCSD(T) on a cluster against r²SCAN+rVV10": {"on_each_member's_sign": {"agree": 3, "disagree": 0}, "on_each_pair's_order": {"agree": 1, "disagree": 0, "too_close_to_tell": 2}, "mean_difference": 0.117, "mean_absolute_difference_as_percent_of_the_mean_size": 13.4, "mean_absolute_difference_in_changes_between_members_as_percent_of_their_mean_size": 90.9}, "RPBE against r²SCAN+rVV10": {"on_each_member's_sign": {"agree": 3, "disagree": 0}, "on_each_pair's_order": {"agree": 2, "disagree": 0, "too_close_to_tell": 1}, "mean_difference": 0.677, "mean_absolute_difference_as_percent_of_the_mean_size": 77.5, "mean_absolute_difference_in_changes_between_members_as_percent_of_their_mean_size": 45.5}}}, {"quantity": "the adsorption energy, in eV", "methods_and_checks": ["Plane-wave PAW DFT on slabs in the DFT code, with no zero-point terms. A learned potential proposed the structures, r²SCAN+rVV10 converged them, and any other method is a single point on those. This sort of step missed our check against measurements. Against 3 measured activation energies of hydrides' and HCl's sticking on Si(001) and Ge(001), with zero-point terms added and the lowest of our mechanisms for each, r²SCAN+rVV10 was off by 0.33 eV on average (98% of their mean size), and too low in each. On the same structures the error was 0.26 eV (77%) in HSE06-D3(BJ), 0.21 eV (62%) in rev-vdW-DF2, 0.19 eV (57%) in RPBE. An apparent activation energy of sticking is only a rough measure of the saddle's energy from the gas. RPBE has no dispersion term, so can put a state that dispersion binds, as it does a large adsorbed molecule, far too high. The methods' agreement is therefore also counted without it. A value “on a cluster” is a hybrid's on the slab, corrected to the named method on a cluster that is cut from it, and so isn't independent of that hybrid's."], "members": [{"member": "at the two atoms of one dimer (bare Ge and bare Ge)", "r²SCAN+rVV10": -0.48, "CCSD(T) on a cluster": -0.5, "HSE06-D3(BJ)": -0.6, "rev-vdW-DF2": -0.45, "RPBE": 0.19, "ωB97M-V": -0.57}, {"member": "at the two atoms of one dimer (bare Si and bare Ge)", "r²SCAN+rVV10": -0.54, "CCSD(T) on a cluster": -0.55, "HSE06-D3(BJ)": -0.66, "rev-vdW-DF2": -0.51, "RPBE": 0.13, "ωB97M-V": -0.63}, {"member": "at the two atoms of one dimer (bare Si and bare Si)", "r²SCAN+rVV10": -0.48, "CCSD(T) on a cluster": -0.44, "HSE06-D3(BJ)": -0.61, "rev-vdW-DF2": -0.46, "RPBE": 0.18, "ωB97M-V on a cluster": -0.55}], "agreement": {"margin": 0.03, "all methods but CCSD(T) on a cluster and RPBE and ωB97M-V on a cluster": {"on_each_member's_sign": {"agree": 3, "disagree": 0}, "on_each_pair's_order": {"agree": 2, "disagree": 0, "too_close_to_tell": 1}}, "all methods": {"on_each_member's_sign": {"agree": 0, "disagree": 3}, "on_each_pair's_order": {"agree": 2, "disagree": 0, "too_close_to_tell": 1}}, "HSE06-D3(BJ) against r²SCAN+rVV10": {"on_each_member's_sign": {"agree": 3, "disagree": 0}, "on_each_pair's_order": {"agree": 2, "disagree": 0, "too_close_to_tell": 1}, "mean_difference": -0.123, "mean_absolute_difference_as_percent_of_the_mean_size": 24.7, "mean_absolute_difference_in_changes_between_members_as_percent_of_their_mean_size": 16.7}, "rev-vdW-DF2 against r²SCAN+rVV10": {"on_each_member's_sign": {"agree": 3, "disagree": 0}, "on_each_pair's_order": {"agree": 2, "disagree": 0, "too_close_to_tell": 1}, "mean_difference": 0.0267, "mean_absolute_difference_as_percent_of_the_mean_size": 5.3, "mean_absolute_difference_in_changes_between_members_as_percent_of_their_mean_size": 16.7}, "ωB97M-V against r²SCAN+rVV10": {"on_each_member's_sign": {"agree": 2, "disagree": 0}, "on_each_pair's_order": {"agree": 1, "disagree": 0}, "mean_difference": -0.09, "mean_absolute_difference_as_percent_of_the_mean_size": 17.6, "mean_absolute_difference_in_changes_between_members_as_percent_of_their_mean_size": 0.0}, "CCSD(T) on a cluster against r²SCAN+rVV10": {"on_each_member's_sign": {"agree": 3, "disagree": 0}, "on_each_pair's_order": {"agree": 2, "disagree": 0, "too_close_to_tell": 1}, "mean_difference": 0.00333, "mean_absolute_difference_as_percent_of_the_mean_size": 4.7, "mean_absolute_difference_in_changes_between_members_as_percent_of_their_mean_size": 100.0}, "RPBE against r²SCAN+rVV10": {"on_each_member's_sign": {"agree": 0, "disagree": 3}, "on_each_pair's_order": {"agree": 2, "disagree": 0, "too_close_to_tell": 1}, "mean_difference": 0.667, "mean_absolute_difference_as_percent_of_the_mean_size": 133.3, "mean_absolute_difference_in_changes_between_members_as_percent_of_their_mean_size": 16.7}}}, {"quantity": "the reaction energy, in eV", "methods_and_checks": ["Plane-wave PAW DFT on slabs in the DFT code, with no zero-point terms. A learned potential proposed the structures, r²SCAN+rVV10 converged them, and any other method is a single point on those. This sort of step missed our check against measurements. Against 3 measured activation energies of hydrides' and HCl's sticking on Si(001) and Ge(001), with zero-point terms added and the lowest of our mechanisms for each, r²SCAN+rVV10 was off by 0.33 eV on average (98% of their mean size), and too low in each. On the same structures the error was 0.26 eV (77%) in HSE06-D3(BJ), 0.21 eV (62%) in rev-vdW-DF2, 0.19 eV (57%) in RPBE. An apparent activation energy of sticking is only a rough measure of the saddle's energy from the gas. RPBE has no dispersion term, so can put a state that dispersion binds, as it does a large adsorbed molecule, far too high. The methods' agreement is therefore also counted without it. A value “on a cluster” is a hybrid's on the slab, corrected to the named method on a cluster that is cut from it, and so isn't independent of that hybrid's."], "members": [{"member": "at the two atoms of one dimer (bare Ge and bare Ge)", "r²SCAN+rVV10": -1.73, "CCSD(T) on a cluster": -1.86, "HSE06-D3(BJ)": -1.87, "rev-vdW-DF2": -1.45, "RPBE": -0.96, "ωB97M-V": -1.85}, {"member": "at the two atoms of one dimer (bare Si and bare Ge)", "r²SCAN+rVV10": -2.18, "CCSD(T) on a cluster": -2.28, "HSE06-D3(BJ)": -2.31, "rev-vdW-DF2": -1.93, "RPBE": -1.41, "ωB97M-V": -2.31}, {"member": "at the two atoms of one dimer (bare Si and bare Si)", "r²SCAN+rVV10": -2.43, "HSE06-D3(BJ)": -2.56, "rev-vdW-DF2": -2.25, "RPBE": -1.75}], "agreement": {"margin": 0.03, "all methods but CCSD(T) on a cluster and RPBE": {"on_each_member's_sign": {"agree": 3, "disagree": 0}, "on_each_pair's_order": {"agree": 3, "disagree": 0}}, "all methods": {"on_each_member's_sign": {"agree": 3, "disagree": 0}, "on_each_pair's_order": {"agree": 3, "disagree": 0}}, "HSE06-D3(BJ) against r²SCAN+rVV10": {"on_each_member's_sign": {"agree": 3, "disagree": 0}, "on_each_pair's_order": {"agree": 3, "disagree": 0}, "mean_difference": -0.133, "mean_absolute_difference_as_percent_of_the_mean_size": 6.3, "mean_absolute_difference_in_changes_between_members_as_percent_of_their_mean_size": 1.4}, "rev-vdW-DF2 against r²SCAN+rVV10": {"on_each_member's_sign": {"agree": 3, "disagree": 0}, "on_each_pair's_order": {"agree": 3, "disagree": 0}, "mean_difference": 0.237, "mean_absolute_difference_as_percent_of_the_mean_size": 11.2, "mean_absolute_difference_in_changes_between_members_as_percent_of_their_mean_size": 14.3}, "ωB97M-V against r²SCAN+rVV10": {"on_each_member's_sign": {"agree": 2, "disagree": 0}, "on_each_pair's_order": {"agree": 1, "disagree": 0}, "mean_difference": -0.125, "mean_absolute_difference_as_percent_of_the_mean_size": 6.4, "mean_absolute_difference_in_changes_between_members_as_percent_of_their_mean_size": 2.2}, "RPBE against r²SCAN+rVV10": {"on_each_member's_sign": {"agree": 3, "disagree": 0}, "on_each_pair's_order": {"agree": 3, "disagree": 0}, "mean_difference": 0.74, "mean_absolute_difference_as_percent_of_the_mean_size": 35.0, "mean_absolute_difference_in_changes_between_members_as_percent_of_their_mean_size": 12.9}, "CCSD(T) on a cluster against r²SCAN+rVV10": {"on_each_member's_sign": {"agree": 2, "disagree": 0}, "on_each_pair's_order": {"agree": 1, "disagree": 0}, "mean_difference": -0.115, "mean_absolute_difference_as_percent_of_the_mean_size": 5.9, "mean_absolute_difference_in_changes_between_members_as_percent_of_their_mean_size": 6.7}}}]}